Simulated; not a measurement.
{"formula": "V2AlC", "space_group": "P6_3/mmc", "property": "the elastic constants, and the bulk, shear and Young's moduli", "method": {"name": "small strains, starting from the crystal as relaxed in BLYP", "program": "our DFT code", "run_in": "BLYP", "as_run": ["Our DFT code strained the relaxed crystal, in BLYP."], "in_general": "The cell is strained slightly along each independent direction, its atoms are relaxed, and the elastic constants are read from the stresses, in the ground state's own method and magnetic order. The moduli are Hill's means for a dense polycrystal at 0 K. They say how a perfect crystal gives at first, and nothing of when it yields or breaks. Our DFT code, VASP or ABINIT gives the forces and stresses, and our own scripts fit the constants to them. Outside our DFT code they also relax the atoms, and they correct VASP's stress for its cutoff."}, "notes": ["Our DFT code strained the relaxed crystal, in BLYP."], "structure": {"cell": {"a": 2.951, "c": 13.175}, "sites": [["V", "4f", "1/3", "2/3", 0.5853], ["Al", "2c", "1/3", "2/3", 0.25], ["C", "2a", 0, 0, 0]], "relaxed_in": "BLYP", "starting_structure": "a calculated one from the Materials Project"}, "values": {"bulk_modulus_in_GPa": 154, "shear_modulus_in_GPa": 117, "Young's_modulus_in_GPa": 280}, "notes_on_the_results": {"notes": ["Elastic constants in GPa (atoms relaxed under strains of about 2%, x along a and y in the plane of a and b): C₁₁ = 299, C₁₂ = 62.1, C₁₃ = 93.5, C₃₃ = 287, C₄₄ = 129.", "A polycrystal, by Hill's mean: bulk modulus 154 GPa, shear modulus 117 GPa, Young's modulus 280 GPa, Poisson's ratio 0.20."]}, "run_times": {"this_calculation": ["Our DFT code, BLYP relaxation in a fixed cell for the elastic constants, 4 runs (8 atoms, 3,174 k-points): from 23 s (3 steps) to 67 s (5 steps) on 16 vCPUs, summing to 2.8 min."]}}